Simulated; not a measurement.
{"formula": "AlPO4", "space_group": "P6_222", "property": "Seebeck coefficient against doping and temperature", "of": {"carriers": "electrons"}, "method": {"name": "Boltzmann equation at a constant relaxation time, on r²SCAN's bands with spin–orbit coupling", "program": "The DFT code and BoltzTraP2 26.3.1", "known_error": "In our only tests with gaps over 1 eV in r²SCAN, on three oxides and TiCoSb, whose gaps reach 2.2 eV, it fell short of all 14 measured coefficients, typically by a third. Our checks add no k-points between the lines that a note describes, so a value can occasionally be off by several times what they show, above all where many bands cross near an edge, as in a supercell."}, "notes": ["Each mass is that of one parabolic band with as many electrons and the same conductivity or Seebeck coefficient.", "The values without an axis are for grains of all orientations side by side.", "While one sign of carrier conducts, the coefficient depends on how the relaxation time changes with energy, and not on its length. The second set of values has scattering in proportion to the density of states, which in doped crystals missed measurements by more, nearly always falling short, and sometimes had the wrong sign.", "The highest power factor is sought among the dopings of 10¹⁷ to 10²¹ per cm³ that give the coefficient the carriers' own sign, and leave the Fermi level within 0.5 eV of the gap.", "Doping only moves the Fermi level in the static crystal's bands, which is crude at 10²¹ per cm³. Phonon drag and polarons are left out, and whether the crystal can be so doped or so heated isn't calculated.", "The remaining notes are on the crystal's structure and ground state.", "A real form can lie above another if it is made at high pressure or temperature. DFT can also misrank two forms, as r²SCAN puts rutile above anatase, and hcp Co above bcc.", "The gap in r²SCAN is typically 20 to 30% too narrow, by our tests."], "caution": "The crystal's structure or ground state is in some doubt; see the notes after the results.", "structure": {"cell": {"a": 5.122, "c": 11.27}, "sites": [["Al", "3c", 0.5, 0, 0], ["P", "3d", 0.5, 0, 0.5], ["O", "12k", 0.1939, 0.4203, 0.2441]], "relaxed_in": "r²SCAN", "starting_structure": "a measured one from the Crystallography Open Database"}, "values": {"net_doping_per_cm3": [1e+18, 1e+19, 1e+20, 1e+21], "seebeck_coefficient_microvolt_per_K": {"300 K": [-415, -224, -74, null], "600 K": [-505, -309, -132, null], "900 K": [-558, -361, -175, null]}, "seebeck_coefficient_with_scattering_by_density_of_states_microvolt_per_K": {"300 K": [-370, -183, null, null], "600 K": [-459, -265, -97, null], "900 K": [-511, -315, -134, null]}, "seebeck_coefficient_by_axis_microvolt_per_K": {"a": {"300 K": [-415, -224, -74, null], "600 K": [-505, -309, -132, null], "900 K": [-558, -361, -175, null]}, "c": {"300 K": [null, null, null, null], "600 K": [-505, -309, -133, null], "900 K": [-559, -362, -176, null]}}, "conductivity_over_relaxation_time_1e18_per_ohm_m_s": {"300 K": [0.051, 0.51, 5.0, null], "600 K": [0.05, 0.5, 4.9, null], "900 K": [0.049, 0.49, 4.9, null]}, "conductivity_over_relaxation_time_by_axis_1e18_per_ohm_m_s": {"a": {"300 K": [0.051, 0.51, 5.0, null], "600 K": [0.05, 0.5, 4.9, null], "900 K": [0.049, 0.49, 4.8, null]}, "c": {"300 K": [null, null, 5.1, null], "600 K": [0.051, 0.51, 5.0, null], "900 K": [0.05, 0.5, 5.0, null]}}, "fermi_level_above_the_conduction_band_bottom_eV": {"300 K": [-0.06, 0.01, 0.14, null], "600 K": [-0.17, -0.05, 0.12, null], "900 K": [-0.31, -0.12, 0.1, null]}, "conductivity_mass_in_electron_masses": {"300 K": [0.55, 0.55, 0.56, null], "600 K": [0.56, 0.56, 0.57, null], "900 K": [0.57, 0.57, 0.58, null]}, "seebeck_mass_in_electron_masses": {"300 K": [0.54, 0.54, 0.55, null], "600 K": [0.55, 0.55, 0.55, null], "900 K": [0.55, 0.55, 0.56, null]}, "highest_power_factor_over_relaxation_time_1e10_W_per_m_K2_s": {"300 K": 3.1, "600 K": null, "900 K": 16}, "doping_at_that_power_factor_per_cm3": {"300 K": 4e+19, "600 K": null, "900 K": 2e+20}, "seebeck_coefficient_at_that_power_factor_microvolt_per_K": {"300 K": -131, "600 K": null, "900 K": -133}, "gap_of_these_bands_eV": 6.22}, "ground_state": {"method": "r²SCAN", "program": "dft", "energy_above_hull_meV_per_atom": 14, "magnetic_order": "none"}, "notes_on_the_results": {"notes": ["The bands have a gap of 6.22 eV, against a gap of 6.23 eV without spin–orbit coupling.", "Within 0.3 eV of their bottom, the conduction bands have minima at Γ (one valley).", "The sums count the calculated bands' states within 1.2 eV of the band edges, with BoltzTraP2's limit on the Fermi function's argument (fd._FD_XMAX) set to 60. For the second set, our script finds the mean squared velocity at each energy in bins of 0.005 meV, on up to eight randomly shifted k-meshes.", "BoltzTraP2 interpolated the bands from 207 k-points that symmetry leaves distinct, and misses further points near the edges by about 1 meV. The crystal's lattice planes lie up to 11.3 Å apart, so each k-point near a band edge was put on a line of 16 across the zone, at right angles to those planes. As a check, the sums were repeated with lines of half as many, and with a Fourier series that is smoother from one line to the next, each time with other random shifts. That changes the given tables of Seebeck coefficients and conductivities by 4% or less, with a coefficient's size taken as at least 86 μV/K and at most 500. Any that it changes by over 5%, or doesn't give, is null, as is an axis's coefficient wherever its conductivity is. So is any mass or power factor that rests on one, or itself changes by over 10%, or whose best doping isn't settled.", "A Seebeck coefficient is also null where the Fermi level would lie over 0.5 eV beyond the gap, which wasn't calculated.", "The remaining notes are on the crystal's structure and ground state.", "Its volume ends 5% larger than in the measured structure from which it began, which is beyond the usual error.", "The crystal lies 14 meV per atom above another structure of this formula, a measured one (COD 9010367) in space group P3_121."]}, "run_times": {"this_property": ["r²SCAN+SOC single point with band energies, 3 runs (18 atoms, 50 k-points): from 25 s (bands at 30 k-points) to 1.9 min (bands at 141 k-points) on 16 vCPUs, summing to 2.9 min.", "BoltzTraP2, band interpolation and Boltzmann transport, 3 runs (18 atoms, 22 bands): from 42 s (207 irreducible k-points) to 44 s (115 irreducible k-points) on 4 vCPUs (AMD EPYC), summing to 2.2 min.", "BoltzTraP2, band interpolation and search for valleys (18 atoms, 22 bands, 72 irreducible k-points): 3 s on 4 vCPUs (AMD EPYC).", "Together these used 55 vCPU-minutes."]}}